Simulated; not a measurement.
{"formula": "LaRhPdGe2", "space_group": "P4/nmm", "property": "Bader charges", "method": {"name": "r²SCAN, with Bader's analysis of the density", "program": "our DFT code", "known_error": "In our tests on over 100 crystals, our DFT code's and VASP's mean charges of an element differed by 0.01 e in the median, and by about 0.3 e at most, in perchlorates, where our DFT code's match a calculation with all the electrons."}, "notes": ["Sites are numbered by element in the order of the structure's list, and are given only where an element's atoms differ by 0.05 e or more.", "A Bader charge is not an oxidation state: in a salt it's usually smaller, and in an alloy it also counts how the atoms share the space.", "Our own script averages the atoms' charges, and gives any maximum of the density on a bond between two like atoms of a non-metal or metalloid to those atoms.", "Electrons between the atoms, as in an electride, count as an atom's unless the density has a maximum there."], "values": {"mean_charges_e": {"La": 1.61, "Rh": -0.93, "Pd": -0.6, "Ge": -0.04}, "charges_of_unlike_sites_e": {"Ge1": -0.01, "Ge2": -0.07}, "mean_basin_volumes_Å3": {"La": 21.2, "Rh": 20.3, "Pd": 19.7, "Ge": 17.1}}, "structure": {"origin_choice": 2, "cell": {"a": 4.395, "c": 9.884}, "sites": [["La", "2c", 0.25, 0.25, 0.2562], ["Rh", "2c", 0.25, 0.25, 0.621], ["Pd", "2a", 0.75, 0.25, 0], ["Ge", "2b", 0.75, 0.25, 0.5], ["Ge", "2c", 0.25, 0.25, 0.8674]], "relaxed_in": "r²SCAN", "starting_structure": "a calculated one from the Alexandria database"}, "ground_state": {"method": "r²SCAN", "program": "our DFT code", "energy_above_hull_meV_per_atom": 15, "magnetic_order": "none"}, "notes_on_the_results": {"notes": ["The remaining notes are on the crystal's structure and ground state.", "Another structure of this formula, one from the Materials Project in space group P4/nmm too but with its atoms arranged differently, lies 12 meV per atom below the crystal."]}, "run_times": {"this_property": ["Our DFT code, r²SCAN single point with Bader charges (10 atoms, 486 k-points): 31 s on 4 vCPUs (AMD EPYC)."]}}